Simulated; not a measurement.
{"formula": "HfTiCuAu", "space_group": "P4mm", "property": "optical response and colour of a metal", "method": {"name": "r²SCAN", "program": "dft", "known_error": "In our tests on 21 metals, its reflectance near 633 nm missed the measured one by 4 percentage points in the median, but by 19 to 28 in copper, TiN and AuAl₂, and in an earlier test by 38 in VN."}, "notes": ["The spectrum is that of independent particles, without local fields or spin–orbit coupling. The free electrons' damping isn't calculated, but taken as 0.1 eV. The transitions between bands are smeared by 0.1 eV, and their lifetimes, which would smooth peaks and dips, are left out.", "A reflectance is a flat surface's at normal incidence, and the colour is that of its mirror reflection in daylight. They and ε are means over polarisations. The film is free-standing and has that mean ε, and the sunlight is AM1.5G. The sphere is far smaller than the wavelength, and a value for a range is a mean over photon energy.", "r²SCAN puts the filled d bands of Cu and Au too high, so any transitions from them begin too low, in a true metal by some tenths of an eV.", "The lowest plasmon is taken as the first energy at which ε₁ rises through zero with an ε₂ under 2, or under 5 if that zero is sharp. The strongest peak of energy loss can lie far higher. Over 8 eV ε₁ often grazes zero, so the plasmon can be many eV wide, and another zero could have counted. Its energy hasn't been tested against measurement."], "structure": {"cell": {"a": 3.299, "c": 6.146}, "sites": [["Hf", "1a", 0, 0, 0], ["Ti", "1b", 0.5, 0.5, 0.2922], ["Cu", "1b", 0.5, 0.5, 0.7603], ["Au", "1a", 0, 0, 0.5266]], "relaxed_in": "r²SCAN", "starting_structure": "a calculated one from the Alexandria database"}, "values": {"unscreened_plasma_energy_of_free_electrons_eV": 4.25, "least_unscreened_plasma_energy_over_polarisations_eV": 3.49, "polarisation_of_plasmon_and_onset": "across c", "lowest_plasmon_eV": 12.43, "interband_onset_eV": null, "reflectance_percent": {"450 nm": 55, "550 nm": 57, "633 nm": 55, "650 nm": 53}, "permittivity_at_633_nm": {"ε1": 12, "ε2": 28}, "interband_ε2": {"0.5 eV": 5.3, "0.75 eV": 11, "1 eV": 29, "1.25 eV": 23, "1.5 eV": 26, "2 eV": 29, "3 eV": 15, "5 eV": 7.5}, "colour_CIELAB": {"L*": 81, "a*": -4, "b*": 2, "C*": 4}, "sunlight_absorbed_by_an_opaque_piece_percent": 45, "daylight_through_a_10_nm_film_percent": 15, "width_of_hyperbolic_range_eV": 0.0, "absorption_of_a_small_sphere_in_water_um2_per_um3": {"400 to 700 nm": 12, "700 to 1350 nm": 4.1}, "mean_interband_ε2_from_800_to_2500_nm": 20}, "ground_state": {"method": "r²SCAN", "program": "dft", "energy_above_hull_meV_per_atom": 42, "magnetic_order": "none"}, "notes_on_the_results": {"notes": ["The free electrons' plasma energy is 4.25 eV (4.6 across c and 3.5 along c). The plasmon is given for light polarised across c, where the crystal conducts best. That polarisation's ε₁ first rises through zero at 0.71 eV, but with an ε₂ of 17 that is too damped to count as a plasmon. The lowest zero that is sharp, or has little loss, is the plasmon at 12.43 eV.", "Up to 8 eV, the mean ε₂ of the transitions between bands has local peaks of 28 at 1.1 eV, 30 at 2.1 eV and 14 at 4.0 eV. For light polarised across c, the ε₂ of the transitions between bands is already over 1 at 0.3 eV, the lowest energy that is looked at, so no onset is given. A clear window, in which it stays under 1 just above the plasmon, is looked for only where the plasmon lies under 5 eV.", "At 633 nm, depending on the polarisation, it reflects 56% across c and 53% along c, a contrast of 2 points by the unrounded values.", "Between 0.5 and 5 eV, a small sphere of it in water absorbs with its most prominent peak at 3.65 eV, where its cross-section for each volume is 34 μm² per μm³ and ε is −1.1 + 10i for the polarisation that absorbs most. By 5 eV that cross-section has risen further, to 67. The sphere's plasmon needs ε₁ near −3.5 and a small ε₂.", "From 5.20 eV to 6.12 eV, ε₁ is negative for one polarisation and positive for another, and that is the widest of several such stretches. But to count as hyperbolic it has to be larger in size than ε₂ in both, and no such range is 0.05 eV wide. Within that stretch it comes nearest at 5.80 eV, where ε is −1.6 + 8.4i across c and 0.89 + 7.5i along c."]}, "run_times": {"this_property": ["r²SCAN single point with independent-particle optics (4 atoms, 968 k-points, 484-point k-mesh for the optics, 70 bands, k·p interpolation between the k-points): 62 s on 4 vCPUs (Intel Xeon)."]}}